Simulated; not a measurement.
{"formula": "Ca2NiSn6", "space_group": "Amm2", "property": "surface energy and work function", "of": {"face": "(1 0 0)", "terminations": ["NiSn4, with Ca2Sn2 at 2.23 Å beneath it as cut", "Ca2Sn2, with NiSn4 at 2.23 Å beneath it as cut"]}, "method": {"name": "r²SCAN on a slab", "program": "dft", "known_error": "In our r²SCAN tests, work functions were 0.2 eV too low on average and up to 0.7 (37 faces of 16 crystals), and five elements' mean surface energies within 21% of measurement; compounds' are untested."}, "notes": ["The slab has no spin, so any moment that Ni would take up at the face is left out.", "The surface stress is rough: in our test on one face of a metal, it went from 0.8 to 1.9 N/m with the mesh and the thickness.", "The cut breaks 15.2 Ca–Sn (3.28 to 3.66 Å), 7.6 Sn–Sn (3.14 Å), 3.8 Ca–Ni (3.43 Å) and 1.9 Ni–Sn (2.55 Å) bonds per nm², for the two new faces together.", "The slab's two sides differ, so its energy and stress are their means, and any pair of numbers is in the order of the terminations.", "The slab is bare and stoichiometric. A learned potential (PET-OMat) chose its cut and starting positions, from which r²SCAN relaxed it, with its middle held. A reconstruction may have been missed, and no other thickness was tried.", "The values leave out spin–orbit coupling.", "The remaining notes are on the crystal's structure and ground state.", "r²SCAN puts grey tin, the reference for Sn, about 0.1 eV per atom too far below white tin, the metal (against the real difference in Mehl et al., arXiv:2010.07168). So a metal's formation energy can be about 0.1 eV too high for each Sn atom, as our fit to measured intermetallics also finds, with a wide scatter. That changes its energy above the hull only where elemental Sn is a competing phase."], "caution": "Some of these results are doubtful; see the notes after them.", "values": {"mean_surface_energy_J_per_m2": 0.76, "work_function_eV": [4.48, 3.2], "mean_tensile_surface_stress_averaged_over_directions_N_per_m": 0.2, "outer_atoms_move_out_from_slab_middle_A": [{"Ni": -0.17, "Sn": {"least": -0.64, "greatest": 0.59}}, {"Ca": {"least": -0.27, "greatest": -0.14}, "Sn": {"least": -0.16, "greatest": 0.13}}]}, "structure": {"cell": {"a": 4.456, "b": 4.415, "c": 23.9}, "sites": [["Ca", "2a", 0, 0, 0], ["Ca", "2a", 0, 0, 0.3387], ["Ni", "2b", 0.5, 0, 0.5576], ["Sn", "2a", 0, 0, 0.6097], ["Sn", "2a", 0, 0, 0.7307], ["Sn", "2b", 0.5, 0, 0.1102], ["Sn", "2b", 0.5, 0, 0.2319], ["Sn", "2b", 0.5, 0, 0.454], ["Sn", "2b", 0.5, 0, 0.8785]], "relaxed_in": "r²SCAN", "starting_structure": "a calculated one from the Alexandria database", "slab": {"atoms": 27, "thickness_A": 13.4, "surface_cell": {"a": 4.41, "b": 12.15, "gamma": 100.5}}}, "ground_state": {"method": "r²SCAN", "program": "dft", "energy_above_hull_meV_per_atom": 42, "magnetic_order": "none"}, "notes_on_the_results": {"notes": ["Relaxing moves Sn atoms by up to 1.2 Å, so the values are of a face that has rearranged, and may no longer end as it was cut.", "Another cut of this face gives 0.82 J/m², as the mean of its two sides."]}, "run_times": {"this_property": ["The learned potential PET-OMat, first guess at the structure, which DFT may not use (9 atoms): 8 s on 4 vCPUs (AMD EPYC).", "The learned potential PET-OMat, screening and relaxations of candidate slabs, 3 runs (at most 112 atoms): from 33 s (1 face) to 4.9 min (14 faces) on 16 vCPUs (AMD EPYC), summing to 6.5 min.", "r²SCAN relaxation in a fixed cell, 5 runs (cell with vacuum): from 11 s (9 atoms, 81 k-points, 5 steps) to 5.7 min (54 atoms, 18 k-points, 8 steps) on 16 vCPUs, summing to 13 min.", "r²SCAN single point (9 atoms, 169 k-points, cell with vacuum): 37 s on 4 vCPUs (AMD EPYC).", "r²SCAN single point, 8 runs: from 24 s (9 atoms, 1,014 k-points) to 4.9 min (54 atoms, 39 k-points, cell with vacuum) on 16 vCPUs, summing to 13 min.", "Together these used 8.6 vCPU-hours.", "These runs were for 5 cuts of its faces together."]}}